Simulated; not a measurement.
{"formula": "MgPtIrO6", "space_group": "P-31c", "property": "Mössbauer parameters", "of": {"nucleus": "193Ir"}, "method": {"name": "r²SCAN", "program": "dft", "known_error": "These runs use the DFT code's usual PAW data, as the ground state did."}, "notes": ["The hyperfine field rests on the calculated magnetic order, leaves out its orbital and dipolar parts, which can be as large, and isn't given as a value. It has hardly been tested at this nucleus, and may be several times off.", "Spin–orbit coupling is left out, which can move the gradients at and beside Pt and Ir. In our tests it moved some heavy elements' by next to nothing, and Bi's in Bi₂Se₃ by over half.", "The gradients are those of the magnetic state, whose order, uneven filling of the orbitals or slight distortion can give a site a gradient or an asymmetry that the structure's symmetry forbids.", "The gradient at Ir depends on how its open d shell is filled, which spin–orbit coupling, left out here, can change. In our tests on four salts of Fe with nearly degenerate d orbitals, the splittings were mostly 1.6 to 3 times too large.", "The remaining notes are on the crystal's structure and ground state.", "The ground state's band edges weren't searched for again with spin–orbit coupling, so its gap with that may be too wide. The ground state's two gaps alone don't show whether spin–orbit coupling has inverted the bands.", "With spin–orbit coupling a gap in r²SCAN is usually too narrow, unless the bands are inverted, so it needn't be nearer the real one than the gap without.", "The magnetic orders were compared without spin–orbit coupling, which is strong on Ir, and can change which is lowest.", "r²SCAN can choose the wrong magnetic order, or give one to a crystal that really has none."], "caution": "The crystal's structure or ground state is in some doubt; see the notes after the results.", "values": {"sites": {"Ir": {"isomer_shift_mm_per_s": 0.63, "quadrupole_splitting_mm_per_s": 1.0, "Vzz_1e21_V_per_m2": 6.47, "asymmetry": 0.04, "Vzz_axis": "at 55° to its shortest bond (to O)", "contact_hyperfine_field_T": null}}}, "structure": {"cell": {"a": 5.107, "c": 8.853}, "sites": [["Mg", "2b", 0, 0, 0], ["Pt", "2c", "1/3", "2/3", 0.25], ["Ir", "2d", "2/3", "1/3", 0.25], ["O", "12i", 0.009, 0.3536, 0.6313]], "relaxed_in": "r²SCAN", "starting_structure": "a calculated one from the Alexandria database"}, "ground_state": {"method": "r²SCAN", "program": "dft", "energy_above_hull_meV_per_atom": 75, "magnetic_order": "antiferromagnetic", "kind_of_order_is_decided_in_this_method": null}, "notes_on_the_results": {"notes": ["The parameters are for atoms at rest. Velocities are for the γ ray of 73 keV. The splitting has the sign of eQVzz, for the ground level's tabulated quadrupole moment Q of +751 mb (Stone, IAEA, INDC(NDS)-0833, 2021).", "At Ir the calculation gives a contact hyperfine field of size 70.9 T.", "By Löwdin's projections in the DFT code, Ir's d orbitals hold 6.62 electrons, and dxy + dx²−y² − (dxz + dyz)/2 − dz² is −0.04, with z along the axis of Vzz. These counts move charge from anions to cations, so they compare only between sites with like neighbours, and to about 0.03 electron. A positive imbalance makes Vzz more positive, but uneven p orbitals, which aren't counted, often outweigh it.", "The isomer shift is against Ir metal, from the density at the nucleus by a straight line that is fitted to the measured shifts of 7 sites. So few sites make the known error itself unsure, and five of them are complex ions, which we calculated in salts of our own choice.", "The remaining notes are on the crystal's structure and ground state.", "The magnetic order is undecided, since the states that were compared may fill their orbitals differently.", "In its magnetic order, a distortion strains the crystal by up to 0.3%, which is averaged out in the structure that is given.", "Without a U, the gap in r²SCAN of a compound with moments on an open d shell can be several times too narrow.", "We don't give a verdict on whether the magnetic order is decided, which is in doubt."]}, "run_times": {"this_property": ["r²SCAN single point with electric field gradients (36 atoms, 300 k-points, spin-polarised): 2.1 min on 16 vCPUs (Intel Xeon).", "r²SCAN single point (36 atoms, 300 k-points, spin-polarised): 98 s on 16 vCPUs (AMD EPYC).", "Together these used 60 vCPU-minutes."]}}